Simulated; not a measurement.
{"formula": "HgAlF5", "space_group": "Immm", "property": "refractive index and optical absorption", "method": {"name": "r²SCAN by independent particles, moved to HSE06's gap, without excitons, local fields, phonons or spin–orbit coupling", "program": "dft", "known_error": "In our tests on 54 crystals with direct gaps over 1.2 eV, it missed the refractive index measured below the gap by 3% on average, while Abbe numbers were about a quarter too high, and absorption near the edge was often only half the measured."}, "notes": ["If p, d or f levels of Hg form a band edge, spin–orbit coupling mixes them, which can brighten a weak or forbidden transition, though not one that parity forbids, and can shrink the spread between polarisations.", "The onsets rest on HSE06's gap, which is too narrow in such halides, and leave out excitons, which lower a real edge and so take back part of that error. In our tests on five, that gap lay from 1.5 eV under the measured edge of absorption to 0.3 above it.", "The remaining notes are on the crystal's structure and ground state.", "The gap of a halide in r²SCAN is typically 25 to 35% too narrow, by our tests.", "With spin–orbit coupling a gap in r²SCAN is usually too narrow, so it needn't be nearer the real one than the gap without."], "caution": "Some of these results are doubtful; see the notes after them.", "values": {"refractive_index_at_long_wavelengths": 1.49, "electronic_permittivity": 2.23, "refractive_index_at_589_nm": 1.5, "refractive_index_at_589_nm_by_polarisation": {"along a": 1.51, "along b": 1.49, "along c": 1.51}, "birefringence_at_long_wavelengths": 0.022, "birefringence_at_589_nm": 0.024, "abbe_number": 62, "onset_of_direct_absorption_at_1_per_μm_eV": 5.58, "onset_above_band_gap_eV": 0.67, "onset_of_direct_absorption_at_10_per_μm_eV": 6.48, "direct_absorption_at_589_nm_per_μm": 0, "efficiency_of_an_ideal_solar_cell_0.5_μm_thick_by_direct_absorption_percent": 0.0}, "structure": {"cell": {"a": 3.678, "b": 6.603, "c": 7.914}, "sites": [["Hg", "2a", 0, 0, 0], ["Al", "2c", 0.5, 0.5, 0], ["F", "2d", 0.5, 0, 0.5], ["F", "4h", 0, 0.2743, 0.5], ["F", "4i", 0, 0, 0.2751]], "relaxed_in": "r²SCAN", "starting_structure": "a calculated one, made by putting other elements into a structure from the Materials Project or the Crystallography Open Database and relaxing it with the learned potential PET-OMat"}, "ground_state": {"method": "r²SCAN", "program": "dft", "energy_above_hull_meV_per_atom": 46, "magnetic_order": "none"}, "notes_on_the_results": {"notes": ["Every transition is moved up by 1.42 eV, which makes the least direct gap 5.10 eV, as in HSE06. The band gap in HSE06 is 4.91 eV, and without phonons nothing is absorbed between the two.", "The transition across r²SCAN's least direct gap, at Γ, is forbidden or nearly so: its Kane energy 2|p|²/m is under 0.01 eV. The first transition at that point whose mean Kane energy is 1 eV or more lies 0.95 eV higher.", "Direct absorption that is under 1 per μm, but can still matter in a thick piece, begins at the least direct gap of 5.10 eV.", "Some polarisation reaches 1 per μm at 5.46 eV, and at 5.99 eV all of them do, a spread of 0.53 eV. By axis, it is first reached at 5.46 eV along a, 5.59 eV along b and 5.99 eV along c.", "Up to 12 eV, the mean ε₂, smoothed by 0.1 eV, has peaks of 1.1 at 8.0 eV, 1.2 at 10.0 eV and 0.89 at 11.5 eV.", "Spin–orbit coupling, which is left out, narrows the least direct gap by 0.16 eV, and may move the onsets by as much."]}, "run_times": {"this_property": ["HSE06 single point with band energies (7 atoms, 75 k-points, bands at 6 k-points): 6 s on 16 vCPUs (Intel Xeon 6975P-C).", "r²SCAN single point with independent-particle optics (7 atoms, 192 k-points, 96-point k-mesh for the optics, 51 bands, k·p interpolation between the k-points): 35 s on 4 vCPUs (Intel Xeon).", "r²SCAN single point with independent-particle optics (7 atoms, 192 k-points, 1 k-point for the optics, 13 empty bands): 12 s on 4 vCPUs (Intel Xeon).", "Together these used 4.7 vCPU-minutes."]}}